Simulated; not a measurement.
{"formula": "Tl2BeF4", "space_group": "Pnma", "property": "lattice thermal conductivity", "of": {"temperature_K": 600}, "method": {"name": "the phonons' Boltzmann equation with three-phonon, four-phonon and isotope scattering, and wave-like tunnelling between branches, on forces from r²SCAN", "program": "The DFT code, phono3py 4.13 and FourPhonon 1.3, with our own scripts for the force constants", "known_error": "In our tests near 300 K, some in PBEsol, crystals that were too anharmonic for this method or had imaginary modes came out at 0.3 to 4 times the measured value."}, "notes": ["An element's sites are numbered in the order in which the structure lists them.", "Wavevectors q are in the reciprocal axes of the conventional cell.", "The vibrations are calculated without spin–orbit coupling, which can shift them with such heavy atoms.", "The remaining notes are on the crystal's structure and ground state.", "Without spin–orbit coupling, the gap in r²SCAN of a halide of Tl or Pb is typically about 10% too narrow.", "With spin–orbit coupling a gap in r²SCAN is usually too narrow, so it needn't be nearer the real one than the gap without."], "caution": "Some of these results are doubtful; see the notes after them.", "values": {"conductivity_W_per_m_K": null}, "structure": {"cell": {"a": 7.705, "b": 5.772, "c": 10.292}, "sites": [["Tl", "4c", 0.0154, 0.25, 0.1895], ["Tl", "4c", 0.3345, 0.25, 0.9085], ["Be", "4c", 0.2576, 0.25, 0.5794], ["F", "4c", 0.2009, 0.25, 0.4335], ["F", "4c", 0.4571, 0.25, 0.5927], ["F", "8d", 0.1789, 0.0295, 0.6429]], "relaxed_in": "r²SCAN", "starting_structure": "a measured one from the Crystallography Open Database"}, "ground_state": {"method": "r²SCAN", "program": "dft", "energy_above_hull_meV_per_atom": 0, "magnetic_order": "none"}, "notes_on_the_results": {"notes": ["The conductivity isn't settled, since in displacements as large as thermal motion's at 600 K the cubic forces are 31.3% of the harmonic ones, and we trust force constants of the lattice at rest only up to 30%. The fitted force constants give no imaginary phonon.", "Its phonons' widths are on average 68.8% of their frequencies, counting none as over 100%, where we trust this perturbation theory only up to 8%. Without four-phonon scattering, whose calculated rates are unsure once they are so high, the mean width would be 37.7%. The solution itself came to 0.59 W/(m K), as a mean over directions. That and the figures below may be far off, and count as no values. In our tests, crystals that were too anharmonic mostly came out at 0.4 to 0.9 times their measured conductivities, but CuI at 4 times. The force constants were fitted to the forces in 50 randomly displaced supercells, with Born charges found by perturbation theory with r²SCAN.", "By direction, the solution came to 0.59 W/(m K) along a, 0.60 along b and 0.57 along c.", "The heat capacity is 2.39 MJ/(m³ K). In displacements as large as classical thermal motion's, the cubic forces are 31% of the harmonic ones. The strongest bonds set that figure, which says little of a loosely held atom. Over all the modes, most of which carry little heat, the phonons' widths are on average 68.8% of their frequencies, and would be 37.7% without four-phonon scattering. Four-phonon collisions make 68% of the scattering of those that carry the heat.", "Half of the heat is carried by phonons below 135 cm⁻¹, and nine tenths below 372, in a spectrum that reaches 858 and whose widest gap runs from 546 to 761. Half is carried by free paths of over 0.14 nm, in modes that hold 4.9% of the heat capacity. Half is carried by phonons that are faster than 0.93 km/s, and half by those that live longer than 0.23 ps. These medians follow whichever modes still carry the heat, so more scattering can raise them.", "By frequency, in steps of 50 cm⁻¹ from zero, the shares of the heat are 38, 5, 11, 4, 7, 2, 1 and 26%, with 5% above 400. By branch, counted from the lowest at each wavevector, the first 6 carry 11, 14, 3, 1, 1 and 0%, and the other 78 together 70%.", "These are the 8 modes with the largest shares of the heat on this mesh of 175 wavevectors, each with its number of equivalent wavevectors, its frequency, speed and lifetime, and their joint share: branch 2 at q = (0, 0, 1/5), ×2, 8 cm⁻¹, 1.1 km/s, 3.8 ps, 2.9%; branch 1 at q = (1/5, 0, 0), ×2, 10 cm⁻¹, 1.1 km/s, 2.6 ps, 2.9%; branch 2 at q = (0, 1/7, 0), ×2, 10 cm⁻¹, 1.2 km/s, 2.4 ps, 2.9%; branch 2 at q = (1/5, 0, 0), ×2, 12 cm⁻¹, 1.2 km/s, 1.6 ps, 2.0%; branch 1 at q = (0, 0, 1/5), ×2, 7 cm⁻¹, 1.0 km/s, 2.8 ps, 1.8%; branch 2 at q = (1/5, 0, 1/5), ×4, 13 cm⁻¹, 1.1 km/s, 1.1 ps, 1.6%; branch 2 at q = (0, 1/7, 1/5), ×4, 12 cm⁻¹, 1.0 km/s, 1.1 ps, 1.6%; branch 9 at q = (1/5, 1/7, 0), ×4, 32 cm⁻¹, 2.2 km/s, 0.19 ps, 1.3%. The modes nearest Γ also stand for the longer waves that the mesh misses, so their shares, and those of the lowest frequencies, depend on the mesh. The four-phonon rates are sampled at random, so the lifetime and share of a mode that is scattered mostly that way can be far off.", "It would be 15% higher without four-phonon scattering, the same with one isotope of each element, and the same by relaxation times, which treat every collision as resisting the flow. Tunnelling between modes gives 96% of it, or 0.56 W/(m K), which is left out of the shares of the heat above. In grains of 100 nm, whose walls scatter every phonon, it is 0.59 W/(m K), or 100% as much. That includes 0.56 W/(m K) of tunnelling, which was calculated again with the walls' scattering added to the modes' widths. Of the heat in those grains, tunnelling aside, half is carried below 137 cm⁻¹ and nine tenths below 372, and the lowest three branches carry 28%. With tunnelling, the conductivity within such a grain is 0.59 W/(m K) along a, 0.60 along b and 0.57 along c. Tunnelling isn't calculated again for the mean values without four-phonon scattering and with one isotope of each element, but is held at 0.56 W/(m K).", "By the fitted force constants, the lowest optical mode at Γ is 21 cm⁻¹, with 77% of its kinetic energy on Tl (39% on Tl2 and 38% on Tl1) and 22% on F (14% on F3); and the lowest mode of the waves that double the cell, at q = (0, 0, 1/2), is 16 cm⁻¹, moving the atoms mostly along a, with 86% of its kinetic energy on Tl (52% on Tl2 and 34% on Tl1) and 13% on F. Under 40 cm⁻¹ the fit can be off by tens of cm⁻¹, and can hide a weak instability. A mode can be low because its atoms are heavy, so these shares needn't show which atom is held most loosely.", "At 600 K its phonons are strongly damped. Heat then also shifts their frequencies, which is left out, and can change the value by a third or more.", "A separate calculation of its harmonic spectrum, by frozen waves, found no imaginary mode at its own wavevectors."]}, "run_times": {"this_property": ["Drawing of randomly displaced supercells: 2 s on 4 vCPUs (Intel Xeon).", "r²SCAN single point, 50 runs: from 9 s (84 atoms, 3 k-points) to 46 s (140 atoms, 6 k-points) on 16 vCPUs (AMD EPYC), summing to 16 min.", "r²SCAN single point, 4 runs (84 atoms, 2 k-points): 26 to 34 s each on 4 vCPUs (AMD EPYC), summing to 2.1 min.", "r²SCAN DFPT permittivity and Born charges with their ground state (28 atoms, 24 k-points, further k-points of its own for the field's response): 19 s on 16 vCPUs (AMD EPYC).", "phono3py and FourPhonon, phonon Boltzmann transport with three-phonon scattering and randomly sampled four-phonon processes, after a fit of force constants to given forces (28 atoms, 175 three-phonon q-points): 8.3 min on 16 vCPUs (AMD EPYC).", "Together these used 6.7 vCPU-hours."]}}